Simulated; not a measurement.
{"formula": "Nb2Cr3Si3", "space_group": "Amm2", "property": "Bader charges", "method": {"name": "r²SCAN, with Bader's analysis of the density", "program": "our DFT code", "known_error": "In our tests on over 100 crystals, our DFT code's and VASP's mean charges of an element differed by 0.01 e in the median, and by about 0.3 e at most, in perchlorates, where our DFT code's match a calculation with all the electrons."}, "notes": ["Sites are numbered by element in the order of the structure's list, and are given only where an element's atoms differ by 0.05 e or more.", "A Bader charge is not an oxidation state: in a salt it's usually smaller, and in an alloy it also counts how the atoms share the space.", "Our own script averages the atoms' charges, and gives any maximum of the density on a bond between two like atoms of a non-metal or metalloid to those atoms.", "Electrons between the atoms, as in an electride, count as an atom's unless the density has a maximum there.", "The remaining notes are on the crystal's structure and ground state.", "r²SCAN puts the magnetic metals Cr, Fe and Co too low in energy beside many of their compounds, so one that has been made can seem unstable, most of all where that element is among its competing phases.", "A non-collinear magnetic order, of which none was calculated, may be lower.", "r²SCAN can give a metal moments that are too large, or that the real one lacks, and can choose the wrong order.", "r²SCAN's large moments on Cr made several metals' volumes over 5% too large in our tests."], "caution": "The crystal's structure or ground state is in some doubt; see the notes after the results.", "structure": {"cell": {"a": 4.89, "b": 12.668, "c": 7.188}, "sites": [["Nb", "2a", 0, 0, 0], ["Nb", "2b", 0.5, 0, 0.4697], ["Nb", "4d", 0, 0.1238, 0.3553], ["Cr", "4e", 0.5, 0.1253, 0.1062], ["Cr", "8f", 0.254, 0.1651, 0.7329], ["Si", "2a", 0, 0, 0.641], ["Si", "2b", 0.5, 0, 0.8361], ["Si", "4d", 0, 0.2022, 0.0306], ["Si", "4e", 0.5, 0.2028, 0.4299]], "relaxed_in": "r²SCAN", "starting_structure": "a calculated one from the Materials Project"}, "values": {"mean_charges_e": {"Nb": 0.79, "Cr": 0.52, "Si": -1.04}, "charges_of_unlike_sites_e": {"Nb1": 0.82, "Nb2": 0.84, "Nb3": 0.75, "Cr1": 0.57, "Cr2": 0.49}, "mean_basin_volumes_Å3": {"Nb": 15.0, "Cr": 11.1, "Si": 16.0}}, "ground_state": {"method": "r²SCAN", "program": "our DFT code", "energy_above_hull_meV_per_atom": 51, "magnetic_order": "antiferromagnetic"}, "notes_on_the_results": {"notes": ["The remaining notes are on the crystal's structure and ground state.", "In its magnetic order, a distortion strains the crystal by up to 0.4% and shifts atoms by up to 0.04 Å, which is averaged out in the structure that is given."]}, "run_times": {"this_property": ["Our DFT code, r²SCAN single point with Bader charges (16 atoms, 480 k-points, spin-polarised): 8.5 min on 16 vCPUs (Intel Xeon)."]}}